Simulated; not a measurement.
{"formula": "Ba3Ti2S7", "space_group": "I4/mmm", "property": "Bader charges", "method": {"name": "r²SCAN, with Bader's analysis of the density", "program": "our DFT code", "known_error": "In our tests on over 100 crystals, our DFT code's and VASP's mean charges of an element differed by 0.01 e in the median, and by about 0.3 e at most, in perchlorates, where our DFT code's match a calculation with all the electrons."}, "notes": ["Sites are numbered by element in the order of the structure's list, and are given only where an element's atoms differ by 0.05 e or more.", "A Bader charge is not an oxidation state: in a salt it's usually smaller, and in an alloy it also counts how the atoms share the space.", "Our own script averages the atoms' charges, and gives any maximum of the density on a bond between two like atoms of a non-metal or metalloid to those atoms."], "caution": "The crystal's structure or ground state is in some doubt; see the notes after the results.", "values": {"mean_charges_e": {"Ba": 1.52, "Ti": 1.88, "S": -1.19}, "charges_of_unlike_sites_e": {"S1": -1.17, "S2": -1.26, "S3": -1.16}, "mean_basin_volumes_Å3": {"Ba": 26.2, "Ti": 8.8, "S": 27.9}}, "structure": {"cell": {"a": 4.796, "c": 25.34}, "sites": [["Ba", "2a", 0, 0, 0], ["Ba", "4e", 0, 0, 0.1812], ["Ti", "4e", 0, 0, 0.4015], ["S", "2b", 0, 0, 0.5], ["S", "4e", 0, 0, 0.3058], ["S", "8g", 0, 0.5, 0.0951]], "relaxed_in": "r²SCAN", "starting_structure": "a calculated one from the Alexandria database"}, "ground_state": {"method": "r²SCAN", "program": "our DFT code", "energy_above_hull_meV_per_atom": 38, "magnetic_order": "none"}, "notes_on_the_results": {"notes": ["The remaining notes are on the crystal's structure and ground state.", "In r²SCAN, a gap as narrow as this crystal's is often half the real one, or less."]}, "run_times": {"this_property": ["Our DFT code, r²SCAN single point with Bader charges (12 atoms, 128 k-points): 18 s on 4 vCPUs (AMD EPYC)."]}}